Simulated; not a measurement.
{"formula": "Y4PdSe2S", "space_group": "P2/m", "property": "plasma frequency and Fermi velocity", "method": {"name": "r²SCAN", "program": "The DFT code and BoltzTraP2 26.3.1", "known_error": "In our tests on 28 metals, its plasma frequencies missed the measured ones by 13% in the median and were mostly too high, most of all in the magnets Fe and FeSn, at 1.7 and 2.6 times the measured."}, "notes": ["BoltzTraP2 interpolated the bands from 793 irreducible k-points. The sums over the Fermi surface are at 300 K, without spin–orbit coupling. The plasma frequency is Drude's, unscreened. All electrons are taken to have one mean free path λ, which isn't calculated. Correlations that make electrons heavier are left out."], "structure": {"cell": {"a": 7.088, "b": 3.973, "c": 7.073, "beta": 109.18}, "sites": [["Y", "2m", 0.2375, 0, 0.7425], ["Y", "2n", 0.2333, 0.5, 0.2415], ["Pd", "1a", 0, 0, 0], ["Se", "1e", 0.5, 0.5, 0], ["Se", "1g", 0.5, 0, 0.5], ["S", "1f", 0, 0.5, 0.5]], "relaxed_in": "r²SCAN", "starting_structure": "a calculated one from the Alexandria database"}, "values": {"plasma_frequency_eV": 2.88, "rms_fermi_velocity_1e5_m_per_s": 3.96, "resistivity_times_mean_free_path_1e-16_ohm_m2": 24.9, "lowest_plasma_frequency_eV": 2.59, "highest_plasma_frequency_eV": 3.32, "resistivity_times_mean_free_path_along_best_axis_1e-16_ohm_m2": 19.8, "resistivity_times_mean_free_path_along_worst_axis_1e-16_ohm_m2": 30.0}, "ground_state": {"method": "r²SCAN", "program": "dft", "energy_above_hull_meV_per_atom": 33, "magnetic_order": "none"}, "notes_on_the_results": {"notes": ["The plasma frequency is 3.32 eV at 6° from [101], 2.68 along b and 2.59 at 6° from [10−1], with a root mean square of 2.88. On their own k-mesh, these sums have 0.48 states per eV and atom at the Fermi level.", "The resistivity times λ is 19.8 × 10⁻¹⁶ Ω m² at 6° from [101], 27.2 along b and 30.0 at 6° from [10−1], with a harmonic mean of 24.9."]}, "run_times": {"this_property": ["r²SCAN single point with band energies, 5 runs (8 atoms, 240 k-points): from 9 s (bands at 113 k-points) to 19 s (bands at 793 k-points) on 16 vCPUs (AMD EPYC), summing to 64 s.", "BoltzTraP2, band interpolation and Boltzmann transport, 3 runs (8 atoms, 4 bands): from 3 s (113 irreducible k-points) to 3 s (793 irreducible k-points) on 4 vCPUs (AMD EPYC), summing to 9 s.", "Together these used 18 vCPU-minutes."]}}